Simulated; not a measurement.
{"formula": "Ti2Se3", "space_group": "P2_1/m", "property": "plasma frequency and Fermi velocity", "method": {"name": "r²SCAN", "program": "The DFT code and BoltzTraP2 26.3.1", "known_error": "In our tests on 28 metals, its plasma frequencies missed the measured ones by 13% in the median and were mostly too high, most of all in the magnets Fe and FeSn, at 1.7 and 2.6 times the measured."}, "notes": ["BoltzTraP2 interpolated the bands from 2717 irreducible k-points. The sums over the Fermi surface are at 300 K, without spin–orbit coupling. The plasma frequency is Drude's, unscreened. All electrons are taken to have one mean free path λ, which isn't calculated. Correlations that make electrons heavier are left out.", "These are the figures of the magnetic order that is given, and can change much with that order.", "The remaining notes are on the crystal's structure and ground state.", "Without a U, r²SCAN can turn an insulating sulfide or selenide with moments into a metal, as r²SCAN did GaV₄S₈ in our tests, though most such metals had no gap in HSE06 either.", "r²SCAN can give a metal moments that are too large, or that the real one lacks, and can choose the wrong order."], "values": {"plasma_frequency_eV": 1.0, "rms_fermi_velocity_1e5_m_per_s": 1.4, "resistivity_times_mean_free_path_1e-16_ohm_m2": 76.8, "lowest_plasma_frequency_eV": 0.39, "highest_plasma_frequency_eV": 1.42, "resistivity_times_mean_free_path_along_best_axis_1e-16_ohm_m2": 40.9, "resistivity_times_mean_free_path_along_worst_axis_1e-16_ohm_m2": 348}, "structure": {"cell": {"a": 6.478, "b": 3.613, "c": 9.156, "beta": 103.5}, "sites": [["Ti", "2e", 0.1261, 0.25, 0.1476], ["Ti", "2e", 0.2902, 0.25, 0.5029], ["Se", "2e", 0.523, 0.25, 0.3177], ["Se", "2e", 0.7478, 0.25, 0.0023], ["Se", "2e", 0.966, 0.25, 0.6577]], "relaxed_in": "r²SCAN", "starting_structure": "a calculated one from the Open Quantum Materials Database"}, "ground_state": {"method": "r²SCAN", "program": "dft", "energy_above_hull_meV_per_atom": 0, "magnetic_order": "antiferromagnetic"}, "notes_on_the_results": {"notes": ["The plasma frequency is 1.42 eV along b, 0.91 at 4° from [101] and 0.39 at 16° from [10−1], with a root mean square of 1.00. On their own k-mesh, these sums have 0.41 states per eV and atom at the Fermi level.", "The resistivity times λ is 40.9 × 10⁻¹⁶ Ω m² along b, 85.4 at 3° from [101] and 348 at 17° from [10−1], with a harmonic mean of 76.8."]}, "run_times": {"this_property": ["r²SCAN single point with band energies, 15 runs (20 atoms, 216 k-points, spin-polarised): from 36 s (bands at 55 k-points) to 4.5 min (bands at 453 k-points) on 16 vCPUs (AMD EPYC), summing to 38 min.", "BoltzTraP2, band interpolation and Boltzmann transport, 5 runs (20 atoms, 20 bands): from 3 s (55 irreducible k-points) to 35 s (2,717 irreducible k-points) on 4 vCPUs (AMD EPYC), summing to 55 s.", "Together these used 10 vCPU-hours."]}}